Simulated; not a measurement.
{"formula": "(NH4)2SO4", "space_group": "Pna2_1", "property": "spin–orbit splittings at the band edges", "method": {"name": "r²SCAN with spin–orbit coupling", "program": "dft", "known_error": "In our tests on 11 semiconductors with no atom heavier than tellurium, r²SCAN's split-off energies were typically 5% under the measured ones (in Carrier and Wei, arXiv:cond-mat/0403409), while its gaps are usually too narrow, and its spin splittings have had only one test against measurement (Sakano et al., arXiv:1205.3005)."}, "notes": ["The bands, and so the gap, were made self-consistent with spin–orbit coupling, with no atom moved.", "Coordinates of k are in the reciprocal axes of the conventional cell.", "The remaining notes are on the crystal's structure and ground state.", "In a crystal of molecules, the gap in r²SCAN+rVV10 was typically 35 to 45% narrower than by G₀W₀ in our tests."], "structure": {"cell": {"a": 7.87, "b": 10.392, "c": 5.876}, "sites": [["N", "4a", 0.0172, 0.1978, 0], ["N", "4a", 0.176, 0.3922, 0.4806], ["H", "4a", 0.0178, 0.2959, 0.0017], ["H", "4a", 0.0418, 0.1631, 0.1616], ["H", "4a", 0.0565, 0.3598, 0.4354], ["H", "4a", 0.1007, 0.8366, 0.4547], ["H", "4a", 0.1089, 0.1646, 0.8883], ["H", "4a", 0.1828, 0.4067, 0.6543], ["H", "4a", 0.1965, 0.4782, 0.3956], ["H", "4a", 0.2347, 0.8258, 0.9309], ["S", "4a", 0.242, 0.0746, 0.4866], ["O", "4a", 0.0582, 0.0895, 0.4466], ["O", "4a", 0.1615, 0.6547, 0.822], ["O", "4a", 0.2138, 0.6166, 0.2219], ["O", "4a", 0.2063, 0.4372, 0.9585]], "relaxed_in": "r²SCAN+rVV10", "starting_structure": "a measured one from the Crystallography Open Database"}, "values": {"r²SCAN_gap_without_the_coupling_eV": 6.04, "r²SCAN_gap_with_the_coupling_eV": 6.04, "valence_top_at": "near k = (0, 0.08, 0.25)", "conduction_bottom_at": "Γ", "valence_spin_splitting_meV": 0, "conduction_spin_splitting_meV": 0, "conduction_spin_splitting_coefficient_α_eV_Å": "under 0.05"}, "ground_state": {"method": "r²SCAN+rVV10", "program": "dft", "energy_above_hull_meV_per_atom": 0, "magnetic_order": "none"}, "notes_on_the_results": {"notes": ["Without the coupling, neither edge is a threefold level that lies clear of the other bands, so no split-off energy is given.", "Spins at the valence edge: the band's two branches lie within 1 meV of each other. The edge is a valley away from the k-points at which time reversal makes them meet, so it has no linear coefficient.", "Spins at the conduction edge: the band's two branches lie within 1 meV of each other. Near Γ they have no splitting that is linear in k, or one with a coefficient under 0.05 eV Å."]}, "run_times": {"this_property": ["r²SCAN single point (60 atoms, 24 k-points): 27 s on 4 vCPUs (AMD EPYC).", "r²SCAN single point (60 atoms, 90 k-points): 18 s on 16 vCPUs (AMD EPYC).", "r²SCAN single point with band energies, 2 runs (60 atoms, 24 k-points): 18 s (bands at 16 k-points) and 31 s (bands at 57 k-points) on 16 vCPUs (AMD EPYC).", "r²SCAN+SOC single point with band energies (60 atoms, 24 k-points, with a search for the band edges over many further k-points): 1.9 min on 16 vCPUs (AMD EPYC).", "Together these used 49 vCPU-minutes."]}}